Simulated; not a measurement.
{"series": "Permittivity and gap: perovskite SrTiO₃ with 1 M for Sr and 1 Li for Sr in 4 formula units, in the lowest arrangement found, stress-free", "what_changes": "M", "about": "These values are gathered from the members' own records, and the series may have further members that aren't given here. A pair of members is compared in the methods that have both. The methods disagree on it if two put it in opposite orders, each by more than any stated margin, and it's otherwise too close to tell if one is within that margin. Signs are counted likewise. A percentage is null where the mean size is within the margin. Agreement between methods doesn't show that they're right.", "quantities": [{"quantity": "1000 over the mean static permittivity", "methods_and_checks": ["DFT in VASP at 0 K, in small ordered cells, from structures that the learned potential PET-MAD proposed. Each functional has its own relaxations. A ferroelectric cell's permittivity is that of one frozen domain. So a dopant or strain that makes it more polar can lower it here, and yet raise it at room temperature, by bringing the Curie point nearer. No such permittivity has a check against measurements. Of the checks against measurements that bear on such cells, r²SCAN+rVV10 passed 2 and missed 3, as the members' records say. It missed the check of changes with doping and alloying. A doped cell is one arrangement in one shape of cell, either of which can decide the sign of a change. Undoped SrTiO₃ is slightly ferroelectric here in r²SCAN+rVV10 and PBEsol, but not in the LDA, so a change that undoes this can raise its permittivity. The real crystal isn't polar even when cold, because of its ions' quantum motion, which is left out here."], "members": [{"member": "Bi", "note": "By formal charges, its ions' shifts give a polarisation in µC/cm² of 47 in r²SCAN+rVV10, 46.1 in PBEsol and 40 in the LDA. Its own record lists a doubt.", "r²SCAN+rVV10": 17.0, "PBEsol": 14.3, "LDA": 12.8}, {"member": "La", "note": "By formal charges, its ions' shifts give a polarisation in µC/cm² of 32.5 in r²SCAN+rVV10, 33.4 in PBEsol and 31.3 in the LDA. Its own record lists a doubt.", "r²SCAN+rVV10": 17.5, "PBEsol": 16.4, "LDA": 17.9}], "agreement": {"margin": 0.4, "all methods": {"on_each_member's_sign": {"agree": 2, "disagree": 0}, "on_each_pair's_order": {"agree": 1, "disagree": 0}}, "PBEsol against r²SCAN+rVV10": {"on_each_member's_sign": {"agree": 2, "disagree": 0}, "on_each_pair's_order": {"agree": 1, "disagree": 0}, "mean_difference": -1.9, "mean_absolute_difference_as_percent_of_the_mean_size": 11.0, "mean_absolute_difference_in_changes_between_members_as_percent_of_their_mean_size": 320.0}, "LDA against r²SCAN+rVV10": {"on_each_member's_sign": {"agree": 2, "disagree": 0}, "on_each_pair's_order": {"agree": 1, "disagree": 0}, "mean_difference": -1.9, "mean_absolute_difference_as_percent_of_the_mean_size": 13.3, "mean_absolute_difference_in_changes_between_members_as_percent_of_their_mean_size": 920.0}}}, {"quantity": "the permittivity between fields of ±1 MV/cm along the most polarisable axis", "methods_and_checks": ["DFT in VASP at 0 K, in small ordered cells, from structures that the learned potential PET-MAD proposed. Each functional has its own relaxations. Of the checks against measurements that bear on such cells, r²SCAN+rVV10 passed none and missed 1, as the members' records say. A doped cell is one arrangement in one shape of cell, either of which can decide the sign of a change."], "members": [{"member": "Bi", "note": "Its own record lists a doubt.", "r²SCAN+rVV10": 80.6, "PBEsol": 93.0, "LDA": 96.9}, {"member": "La", "note": "Its own record lists a doubt.", "r²SCAN+rVV10": 77.7, "PBEsol": 85.6, "LDA": 73.7}], "agreement": {"margin": 2.4, "all methods": {"on_each_member's_sign": {"agree": 2, "disagree": 0}, "on_each_pair's_order": {"agree": 1, "disagree": 0}}, "PBEsol against r²SCAN+rVV10": {"on_each_member's_sign": {"agree": 2, "disagree": 0}, "on_each_pair's_order": {"agree": 1, "disagree": 0}, "mean_difference": 10.1, "mean_absolute_difference_as_percent_of_the_mean_size": 12.8, "mean_absolute_difference_in_changes_between_members_as_percent_of_their_mean_size": 155.2}, "LDA against r²SCAN+rVV10": {"on_each_member's_sign": {"agree": 2, "disagree": 0}, "on_each_pair's_order": {"agree": 1, "disagree": 0}, "mean_difference": 6.15, "mean_absolute_difference_as_percent_of_the_mean_size": 12.8, "mean_absolute_difference_in_changes_between_members_as_percent_of_their_mean_size": 700.0}}}, {"quantity": "the gap, in eV", "methods_and_checks": ["DFT in VASP at 0 K, in small ordered cells, from structures that the learned potential PET-MAD proposed. Each functional has its own relaxations, but for the hybrids and any G₀W₀, which are on the r²SCAN+rVV10 structures. Of the checks against measurements that bear on such cells, HSE06 passed 1 and missed none, as the members' records say. A doped cell is one arrangement in one shape of cell, either of which can decide the sign of a change."], "members": [{"member": "Bi", "note": "Its own record lists a doubt.", "r²SCAN+rVV10": 2.75, "PBEsol": 2.35, "LDA": 2.28, "HSE06": 3.88, "dielectric-dependent hybrid": 3.87}, {"member": "La", "note": "Its own record lists a doubt.", "r²SCAN+rVV10": 2.69, "PBEsol": 2.31, "LDA": 2.26, "HSE06": 3.85, "dielectric-dependent hybrid": 3.86}], "agreement": {"margin": 0.02, "all methods": {"on_each_member's_sign": {"agree": 2, "disagree": 0}, "on_each_pair's_order": {"agree": 0, "disagree": 0, "too_close_to_tell": 1}}, "PBEsol against r²SCAN+rVV10": {"on_each_member's_sign": {"agree": 2, "disagree": 0}, "on_each_pair's_order": {"agree": 1, "disagree": 0}, "mean_difference": -0.39, "mean_absolute_difference_as_percent_of_the_mean_size": 14.3, "mean_absolute_difference_in_changes_between_members_as_percent_of_their_mean_size": 33.3}, "LDA against r²SCAN+rVV10": {"on_each_member's_sign": {"agree": 2, "disagree": 0}, "on_each_pair's_order": {"agree": 0, "disagree": 0, "too_close_to_tell": 1}, "mean_difference": -0.45, "mean_absolute_difference_as_percent_of_the_mean_size": 16.5, "mean_absolute_difference_in_changes_between_members_as_percent_of_their_mean_size": 66.7}, "HSE06 against r²SCAN+rVV10": {"on_each_member's_sign": {"agree": 2, "disagree": 0}, "on_each_pair's_order": {"agree": 1, "disagree": 0}, "mean_difference": 1.15, "mean_absolute_difference_as_percent_of_the_mean_size": 42.1, "mean_absolute_difference_in_changes_between_members_as_percent_of_their_mean_size": 50.0}, "dielectric-dependent hybrid against r²SCAN+rVV10": {"on_each_member's_sign": {"agree": 2, "disagree": 0}, "on_each_pair's_order": {"agree": 0, "disagree": 0, "too_close_to_tell": 1}, "mean_difference": 1.15, "mean_absolute_difference_as_percent_of_the_mean_size": 42.1, "mean_absolute_difference_in_changes_between_members_as_percent_of_their_mean_size": 83.3}}}]}